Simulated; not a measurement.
{"formula": "NiIrO4", "space_group": "I4_1md", "property": "relaxed structure and formation energy", "method": {"name": "r²SCAN+U (U = 2.4 eV on Ni)", "program": "our DFT code", "known_error": "On oxides and halides with a U in our tests, it missed measured formation enthalpies by 0.03 eV per atom and volumes by 1% on average. Its competing phases and elements may have used any of our builds. Put on one zero, their energies agreed within 0.13 meV per atom in nine of ten, but about one magnetic run in fifty ended in another state."}, "notes": ["A learned potential took the relaxation's first steps, and DFT finished it. No distortion of lower symmetry was looked for, except any that an order of spins or orbitals brings, so the crystal may be unstable against one.", "The values with spin–orbit coupling rest on a further run, with no atom moved and the spins started along c. All the others leave it out. In our tests on six compounds, our DFT code and VASP differed by 0.01 eV per atom on average in the coupling's effect on the formation energy.", "The hull is built from a list of measured and predicted phases of these elements, in the same method. Most of those were relaxed by a learned potential and then loosely by DFT, which in a few left the potential's cell as it was.", "The energies of the metals with a U, and of O₂, F₂ and Cl₂, each have a shift that is fitted to measured formation enthalpies.", "The states at the Fermi level are averaged over about 0.1 eV.", "A label such as O1 counts that element's sites, in the structure's order.", "The formation energy is relative to Ni's fitted energy, fcc Ir and O₂'s fitted energy.", "r²SCAN+U can choose the wrong magnetic order, or give one to a crystal that really has none."], "caution": "Some of these results are doubtful; see the notes after them.", "values": {"formation_energy_eV_per_atom": -0.989, "energy_above_hull_meV_per_atom": 14, "band_gap_eV": 0.0, "states_at_fermi_level_per_eV_per_atom": 0.37, "unenhanced_sommerfeld_coefficient_mJ_per_K2_per_mol_of_atoms": 0.87, "density_g_per_cm3": 8.63, "volume_Å3_per_atom": 10.1, "magnetic_order": "ferromagnetic", "kind_of_order_is_decided_in_this_method": true, "net_moment_μB_per_formula_unit": 1.03, "formation_energy_with_spin_orbit_eV_per_atom": -1.005, "band_gap_with_spin_orbit_eV": 0.0, "states_at_fermi_level_with_spin_orbit_per_eV_per_atom": 0.37, "dimensions_of_bonding": 3, "is_polar": true, "nearest_neighbours_Å": {"Ni–O": 1.9, "Ir–O": 1.91}, "neighbours": {"Ni": "6 O (2 at 1.90, 2 at 1.97 and 2 at 2.04 Å) [NiO₆ octahedron, angles 74 to 104°]", "Ir": "6 O (2 at 1.91, 2 at 1.92 and 2 at 1.97 Å) [IrO₆ octahedron, angles 78 to 101°]", "O1": "2 Ni at 1.90 and 1.97 Å and 1 Ir at 1.92 Å", "O2": "2 Ir at 1.91 and 1.97 Å and 1 Ni at 2.04 Å"}, "shortest_distances_of_other_pairs_Å": {"Ni–Ir": 3.0, "Ni–Ni": 3.5, "Ir–Ir": 3.5}, "lowest_mixture_of_other_formulas": [{"formula": "NiIr2O6", "space_group": "P4_2/mnm", "share_of_atoms": 0.75, "formation_energy_eV_per_atom": -1.053, "structure_is_by_analogy": true}, {"formula": "Ni7O8", "space_group": "Fm-3m", "share_of_atoms": 0.179, "formation_energy_eV_per_atom": -1.166, "structure_is_from": "our own calculations"}, {"formula": "O2", "share_of_atoms": 0.071}], "energy_above_that_mixture_meV_per_atom": 9}, "structure": {"cell": {"a": 6.277, "c": 6.155}, "sites": [["Ni", "4a", 0, 0, 0], ["Ir", "4a", 0, 0, 0.4867], ["O", "8b", 0, 0.1966, 0.2486], ["O", "8b", 0, 0.1964, 0.736]], "relaxed_in": "r²SCAN+U (U = 2.4 eV on Ni)", "before_relaxation": {"source": "a calculated one from the Alexandria database", "space_group": "I4_1md", "cell": {"a": 6.393, "c": 6.226}, "sites": [["Ni", "4a", 0, 0, 0], ["Ir", "4a", 0, 0, 0.4851], ["O", "8b", 0, 0.1961, 0.2512], ["O", "8b", 0, 0.1965, 0.7338]]}}, "notes_on_the_results": {"notes": ["Through its 6 O, Ni shares edges with 2 Ir, and corners with 4 Ni (Ni–O–Ni 129°) and 4 Ir. Through its 6 O, Ir shares edges with 2 Ni, and corners with 4 Ni and 4 Ir (Ir–O–Ir 129°).", "The crystal lies 14 meV per atom above another structure of this formula, one from OQMD in space group Cmmm. That structure has a formation energy of −1.003 eV per atom and 10.4 Å³ per atom, and is listed with 6 atoms in its primitive cell. On its own mesh of k-points, that structure's gap is zero in r²SCAN+U (a full calculation may find another magnetic order, and a gap that differs by about 1 eV).", "Occupations of the d shells' natural orbitals, out of 1 for each spin, with U = 2.4 eV on Ni: Ni, majority 0.99 × 3, 0.97, 0.84 and minority 0.99, 0.98 × 2, 0.25, 0.18.", "The electrons with a U may settle in several states, and this is the lowest that a search found in this cell.", "The crystal comes out as a metal with its U, which suits insulators: a U favours moments, and an order of charges or orbitals that would open a gap can be missed."]}, "run_times": {"relaxation_and_ground_state": ["The learned potential PET-OMat, first guess at the structure, which DFT may not use (12 atoms): 12 s on 4 vCPUs (Intel Xeon).", "Our DFT code, r²SCAN+U single point, 11 runs (12 atoms): from 8 s (45 k-points, spin-polarised, light settings) to 99 s (6×6×6 k-mesh, spin-polarised, light settings) on 4 vCPUs (AMD EPYC), summing to 4.8 min.", "Our DFT code, r²SCAN+U single point, 10 runs (spin-polarised): from 19 s (12 atoms, 9×9×9 k-mesh) to 1.9 min (24 atoms, 384 k-points) on 16 vCPUs (AMD EPYC), summing to 6.2 min.", "Our DFT code, r²SCAN+U search for the lowest filling of the orbitals, 2 runs (12 atoms, 3×3×3 k-mesh, spin-polarised, light settings): 7 to 19 s each on 4 vCPUs (AMD EPYC).", "Our DFT code, r²SCAN+U relaxation, 3 runs (spin-polarised): from 23 s (12 atoms, 7×7×7 k-mesh, 6 steps) to 76 s (24 atoms, 144 k-points, 5 steps) on 16 vCPUs (AMD EPYC), summing to 2.4 min.", "Our DFT code, r²SCAN+U single point with band energies (12 atoms, 768 k-points, bands at 163 k-points, spin-polarised): 34 s on 16 vCPUs (AMD EPYC).", "Our DFT code, r²SCAN+U single point with density of states (12 atoms, 192 k-points, 1,536-point k-mesh for the density of states, spin-polarised): 19 s on 16 vCPUs (AMD EPYC).", "Our DFT code, r²SCAN+U+SOC single point with density of states (12 atoms, 192 k-points, 1,536-point k-mesh for the density of states): 1.8 min on 16 vCPUs (AMD EPYC).", "Together these used 3.3 vCPU-hours."]}}